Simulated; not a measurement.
{"formula": "Y3Ga5O12", "space_group": "Ia-3d", "property": "sound speeds, the Debye temperature, and rough estimates of the thermal conductivity", "method": {"name": "Christoffel's equation for sound, starting from the crystal as relaxed in PBE", "program": "dft", "run_in": "PBE", "by_quantity": ["Debye temperature, longitudinal speed of sound, transverse speed of sound: PBE, from the elastic constants"], "in_general": "The elastic constants, from strained cells in the ground state's own method, give the speeds and the Debye temperature. Cahill's model gives the conductivity of a glass, and Slack's formula a rough one for the crystal, with no scattering calculated and the anharmonicity guessed from Poisson's ratio. In our test on 51 measured crystals, with r²SCAN's elastic constants, Slack's was typically off by a factor of 2.6, either way. The ground state's own program gives the stresses. Our own scripts fit the elastic constants to them, and apply the published formulas."}, "structure": {"cell": {"a": 12.412}, "sites": [["Y", "24c", 0.125, 0, 0.25], ["Ga", "16a", 0, 0, 0], ["Ga", "24d", 0.375, 0, 0.25], ["O", "96h", 0.0267, 0.0554, 0.6505]], "relaxed_in": "PBE", "starting_structure": "a measured one from the Crystallography Open Database"}, "values": {"longitudinal_sound_speed_of_a_polycrystal_in_km/s": 6.81, "shear_sound_speed_of_a_polycrystal_in_km/s": 3.78, "Debye_mean_of_the_sound_speeds_in_km/s": 4.2, "highest_sound_speed_in_any_direction_in_km/s": 6.9, "lowest_sound_speed_in_any_direction_in_km/s": 3.61, "acoustic_impedance_of_a_polycrystal_in_MRayl": 38.2, "Debye_temperature_from_the_elastic_constants_in_K": 547, "least_lattice_thermal_conductivity_at_300_K_by_Cahill's_model_in_W/(m_K)": 1.24, "lattice_thermal_conductivity_at_300_K_by_Slack's_formula_in_W/(m_K)": 3.2}, "notes_on_the_results": {"notes": ["Sound, from the elastic constants by the DFT code's PBE: in a polycrystal 6.81 km/s lengthwise and 3.78 in shear, from a bulk modulus of 154 GPa, a shear modulus of 79.9 GPa and a density of 5.61 g/cm³. Its acoustic impedance is 38.2 MRayl.", "The three waves' speeds in km/s are 6.69, 3.89 and 3.89 along a. Over all directions they range from 3.61 to 6.90.", "Debye temperature: 547 K, from a mean speed of 4.20 km/s, which is over the single crystal's directions and weights the slowest waves most.", "Cahill's model gives 1.24 W/(m K) at 300 K for the conductivity that its lattice would have as a glass, which is roughly the least that it could have.", "Slack's formula gives 3.2 W/(m K) at 300 K, for 80 atoms in the primitive cell and a Grüneisen parameter of 1.65, which is only guessed from Poisson's ratio, 0.28. No scattering of phonons was calculated."]}, "run_times": {"this_calculation": ["PBE relaxation in a fixed cell for the elastic constants, 2 runs (80 atoms, 3×3×3 k-mesh, 6 steps): 91 to 92 s each on 16 vCPUs (AMD EPYC)."]}}